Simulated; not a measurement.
{"formula": "InGa2Al2", "space_group": "P4/mbm", "property": "electric field gradients and quadrupole couplings", "method": {"name": "r²SCAN", "program": "dft", "known_error": "In our tests on 74 crystals, 83 quadrupole couplings of various elements lay typically 10% from the measured ones, and within 25% four times in five, though small ones can be far off."}, "notes": ["The gradients are for atoms at rest. Vzz is the tensor's principal value of largest size. A coupling is the size of eQVzz/h, for the isotope's tabulated quadrupole moment Q (Stone, IAEA, INDC(NDS)-0833, 2021).", "Spin–orbit coupling is left out, which can move the gradients at and beside In. In our tests it moved some heavy elements' by next to nothing, and Bi's in Bi₂Se₃ by over half."], "caution": "Some of these results are doubtful; see the notes after them.", "values": {"sites": {"In": {"Vzz_1e21_V_per_m2": -8.89, "asymmetry": 0.0, "isotope": "115In", "quadrupole_coupling_size_MHz": 166, "highest_NQR_line_MHz": 27.7}, "Ga": {"Vzz_1e21_V_per_m2": -5.02, "asymmetry": 0.09, "isotope": "69Ga", "quadrupole_coupling_size_MHz": 20.7, "highest_NQR_line_MHz": 10.4}, "Al": {"Vzz_1e21_V_per_m2": 0.57, "asymmetry": 0.2, "Vzz_axis": "at right angles to c", "isotope": "27Al", "quadrupole_coupling_size_MHz": 2.03, "highest_NQR_line_MHz": 0.605}}}, "structure": {"cell": {"a": 8.075, "c": 2.908}, "sites": [["In", "2a", 0, 0, 0], ["Ga", "4h", 0.1638, 0.6638, 0.5], ["Al", "4g", 0.3692, 0.8692, 0]], "relaxed_in": "r²SCAN", "starting_structure": "a calculated one from the Alexandria database"}, "ground_state": {"method": "r²SCAN", "program": "dft", "energy_above_hull_meV_per_atom": 110, "magnetic_order": "none"}, "notes_on_the_results": {"notes": ["By Löwdin's projections, Al's p orbital along the axis of Vzz holds 0.63 electrons, and the two across it 0.64 each on average. These counts move charge from anions to cations, so they compare only between sites with like neighbours, and to about 0.03 electron. In our tests an imbalance of under 0.2 electron followed the gradient poorly.", "At In and Ga, a coarser mesh of k-points may change the gradient by up to a quarter, or by 0.04 × 10²¹ V/m² where it is small."]}, "run_times": {"this_property": ["r²SCAN single point with electric field gradients (10 atoms, 2,000 k-points): 10 s on 16 vCPUs (AMD EPYC).", "r²SCAN single point with electric field gradients (10 atoms, 960 k-points): 37 s on 4 vCPUs (Intel Xeon).", "r²SCAN single point (10 atoms, 450 k-points): 14 s on 4 vCPUs (Intel Xeon).", "Together these used 6.1 vCPU-minutes."]}}